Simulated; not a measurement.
{"formula": "Zr4CrBi2", "space_group": "I4/mcm", "property": "magnetic ordering temperature, exchange couplings and magnons", "method": {"name": "r²SCAN linear response, with a classical Monte Carlo", "program": "The DFT code and UppASD 6.0.2"}, "notes": ["The spins are turned slightly, with all the electrons free to relax, and the energy is mapped on E = −Σ J e·e over pairs of unit vectors, so a positive J favours parallel spins.", "The response is on a k-mesh of 360 points, with 152 empty bands and a smearing of 0.1 eV.", "The Curie–Weiss temperature is much rougher than an ordering temperature, and can have the wrong sign where couplings compete.", "A coupling's neighbours are the number of such pairs that an atom of its first site has, on average.", "The values leave out spin–orbit coupling.", "The remaining notes are on the crystal's structure and ground state.", "r²SCAN puts the magnetic metals Cr, Fe and Co too low in energy beside many of their compounds, so one that has been made can seem unstable, most of all where that element is among its competing phases.", "r²SCAN can give a metal moments that are too large, or that the real one lacks, and can choose the wrong order."], "structure": {"cell": {"a": 11.09, "c": 5.536}, "sites": [["Zr", "16k", 0.0809, 0.1963, 0], ["Cr", "4a", 0, 0, 0.25], ["Bi", "8h", 0.1414, 0.6414, 0]], "relaxed_in": "r²SCAN", "starting_structure": "a guess, made by putting other elements into another crystal's structure, and relaxing or resizing it with learned potentials"}, "values": {"curie_temperature_K": 411, "mean_field_temperature_K": 692, "curie_weiss_temperature_K": 692, "model_keeps_the_order": true, "magnon_bandwidth_meV": 323, "mean_spins_within_spheres_μB": {"Cr": 1.87}, "chief_couplings": [{"pair": "Cr–Cr", "distance_Å": 2.77, "neighbours": 2, "J_meV": 63.4}, {"pair": "Cr–Cr", "distance_Å": 5.54, "neighbours": 2, "J_meV": 4.9}, {"pair": "Cr–Cr", "distance_Å": 7.84, "neighbours": 4, "J_meV": 2.7}, {"pair": "Cr–Cr", "distance_Å": 8.31, "neighbours": 8, "J_meV": 2.9}, {"pair": "Cr–Cr", "distance_Å": 8.31, "neighbours": 2, "J_meV": 2.1}]}, "ground_state": {"method": "r²SCAN", "program": "dft", "energy_above_hull_meV_per_atom": 7, "magnetic_order": "ferrimagnetic"}, "notes_on_the_results": {"notes": ["In this calculation it is a metal. The moment on Zr (0.27 μB) counts as induced, and not as a spin.", "All of one atom's couplings add up to: Cr +179 meV. The model fades them out between 7 and 14 Å, and each sum is of the faded ones, though the chief couplings are given whole.", "In the model this order is stable against every small turn, so no spiral, canting or other order lies lower.", "The magnons are from linear spin-wave theory without anisotropy, and no stiffness is given for the long waves, since it would rest on the net moment, and these spins don't add up to the crystal's. The higher magnons would be broadened by the electrons' spin flips."]}, "run_times": {"this_property": ["r²SCAN single point (14 atoms, 45 k-points, spin-polarised, light settings): 16 s on 4 vCPUs (AMD EPYC).", "r²SCAN single point with exchange couplings (14 atoms, 360 k-points, spin-polarised): 20 min on 16 vCPUs (AMD EPYC).", "UppASD, classical Heisenberg Monte Carlo temperature scan with the model's ground state and spin waves (2 spins and 74 couplings per cell, supercells of some thousands of spins): 20 s on 16 vCPUs (AMD EPYC).", "Together these used 5.5 vCPU-hours."]}}